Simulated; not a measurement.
{"formula": "Ca5In2Sn", "space_group": "I4/mcm", "property": "orbital make-up of the electronic states", "method": {"name": "r²SCAN, with Löwdin's projections of the states", "program": "our DFT code", "known_error": "In our tests on 61 crystals, our DFT code and VASP agreed within 0.05 eV on a centre and 1 point on a share nine times in ten, but another choice of orbitals often changes a share by 10 to 60% of itself, and typically moves a centre by 0.1 eV, or by 0.3 for an early metal's d and 0.7 for a metal's p."}, "notes": ["Our DFT code projects the states on free atoms' orbitals, made orthogonal by Löwdin's method, and our own script averages over energy, so counts and shares are approximate.", "A shell's centre is the mean energy of the middle 80% of its filled states, over all its element's atoms, and its marks are the means around their 10% and 90% points. Its count includes its share of the bonds, so a formally empty shell has one too.", "Energies are from the Fermi level, and states are counted down to −17 eV. A shell may have gaps between its marks, so its centre is a mean and needn't be a level. Weight in a distant band can pull a mark far out, and the centre too.", "Densities of states are of both spins, and are converged to about 5%, except beside narrow peaks and in dips. Those at the Fermi level are averaged over about 0.1 eV, so beside a steep edge they take in its tail.", "The rest of the states lies in shells that aren't named, such as most elements' outer s, or in no orbital, as between the atoms. Most metals' empty p shells aren't projected on, so their neighbours' counts and shares take in part of that weight.", "The empty d shell of Ca is projected on for the shares, and not for the counts.", "The d shell of Ca is wide enough to take in part of the neighbours' states, so its weight at the Fermi level can be too high.", "These states are calculated without spin–orbit coupling, which would split In 5p and Sn 5p."], "values": {"filled_shells": {"In 5s": {"electrons_per_atom": 1.5, "centre_eV": -5.35, "lower_mark_eV": -6.7, "upper_mark_eV": -2.6}, "In 5p": {"electrons_per_atom": 3.3, "centre_eV": -1.28, "lower_mark_eV": -3.6, "upper_mark_eV": -0.2}, "Sn 5s": {"electrons_per_atom": 1.7, "centre_eV": -6.95, "lower_mark_eV": -7.2, "upper_mark_eV": -5.1}, "Sn 5p": {"electrons_per_atom": 4.2, "centre_eV": -1.51, "lower_mark_eV": -2.6, "upper_mark_eV": -0.6}}, "states_at_the_fermi_level_per_eV_per_atom": 0.64, "mean_states_per_eV_per_atom_in_ranges_from_the_fermi_level": {"−1.5 to 0 eV": 0.66, "−0.3 to 0 eV": 0.71, "0 to 0.3 eV": 0.9, "0 to 1.5 eV": 0.6}, "shares_at_the_fermi_level_percent": {"Ca 3d": 45, "In 5p": 37, "Sn 5p": 8, "the rest": 10}, "states_at_the_fermi_level_per_eV_per_atom_of_its_element": {"Ca 3d": 0.47, "In 5s": 0.01, "In 5p": 0.94, "Sn 5s": 0.016, "Sn 5p": 0.4}}, "structure": {"cell": {"a": 8.369, "c": 14.826}, "sites": [["Ca", "4c", 0, 0, 0], ["Ca", "16l", 0.1763, 0.6763, 0.1431], ["In", "8h", 0.3802, 0.8802, 0], ["Sn", "4a", 0, 0, 0.25]], "relaxed_in": "r²SCAN", "starting_structure": "a calculated one from the Alexandria database"}, "ground_state": {"method": "r²SCAN", "program": "our DFT code", "energy_above_hull_meV_per_atom": 55, "magnetic_order": "none"}, "notes_on_the_results": {"notes": ["Within 1.5 eV of the Fermi level the density of states, per eV and atom and averaged over about 0.1 eV, is highest (1.09) at the upper end of that range. Within 1.5 eV of the Fermi level it is lowest (0.23) at +0.90 eV."]}, "run_times": {"this_property": ["Our DFT code, r²SCAN single point with density of states, 2 runs (16 atoms, 5×5×5 k-mesh, 9×9×9 k-mesh for the density of states): 40 to 52 s each on 16 vCPUs (Intel Xeon).", "Of these, the runs added for the analysis of the shells (methods run: r²SCAN) used 14 vCPU-minutes.", "Of these, the runs added for the analysis of the Fermi level (methods run: r²SCAN) used 11 vCPU-minutes.", "A calculation may also rest on runs that weren't added for it."]}}